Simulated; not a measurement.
{"formula": "Zn2Ga5Al2", "space_group": "Ima2", "property": "relaxed structure and formation energy", "method": {"name": "r²SCAN", "program": "dft", "known_error": "On alloys and other crystals with few anions or none in our tests, it missed measured formation enthalpies by 0.05 eV per atom and volumes by 1.5% on average. Its competing phases and elements may have used any of our builds. Put on one zero, their energies agreed within 0.13 meV per atom in nine of ten, but about one magnetic run in fifty ended in another state."}, "notes": ["The hull is built from a list of measured and predicted phases of these elements, in the same method. Most of those were relaxed by a learned potential and then loosely by DFT, which in a few left the potential's cell as it was.", "The states at the Fermi level are averaged over about 0.1 eV.", "A label such as Zn1 counts that element's sites, in the structure's order.", "The formation energy is relative to hcp Zn, α-Ga and fcc Al.", "Our list of phases has no other structure of this formula, so none was compared."], "caution": "Some of these results are doubtful; see the notes after them.", "structure": {"cell": {"a": 13.695, "b": 7.97, "c": 5.787}, "sites": [["Zn", "4a", 0, 0, 0], ["Zn", "4b", 0.25, 0.0348, 0.0393], ["Ga", "4b", 0.25, 0.7863, 0.3412], ["Ga", "8c", 0.0492, 0.7092, 0.8295], ["Ga", "8c", 0.1448, 0.2817, -0.1623], ["Al", "8c", 0.1428, 0.5276, 0.1524]], "relaxed_in": "r²SCAN", "before_relaxation": {"source": "a calculated one from the Alexandria database", "space_group": "Ima2", "cell": {"a": 12.737, "b": 8.429, "c": 6.112}, "sites": [["Zn", "4a", 0, 0, 0], ["Zn", "4b", 0.25, 0.0354, 0.3064], ["Ga", "4b", 0.25, 0.6849, 0.5068], ["Ga", "8c", 0.0565, 0.6841, 0.8323], ["Ga", "8c", 0.1418, 0.2195, 0.006], ["Al", "8c", 0.1377, 0.523, 0.1765]]}}, "values": {"formation_energy_eV_per_atom": 0.099, "energy_above_hull_meV_per_atom": 99, "cohesive_energy_eV_per_atom": 2.6, "band_gap_eV": 0.0, "states_at_fermi_level_per_eV_per_atom": 0.32, "unenhanced_sommerfeld_coefficient_mJ_per_K2_per_mol_of_atoms": 0.75, "density_g_per_cm3": 5.61, "volume_Å3_per_atom": 17.55, "magnetic_order": "none", "dimensions_of_bonding": 3, "is_polar": true, "nearest_neighbours_Å": {"Zn–Ga": 2.61, "Ga–Al": 2.66, "Ga–Ga": 2.66}, "neighbours": {"Zn1": "8 Ga (4 at 2.61 to 2.62 and 4 at 3.14 to 3.28 Å) and 2 Al at 2.81 Å", "Zn2": "6 Ga at 2.64 to 2.80 Å and 2 Al at 2.72 Å", "Ga1": "2 Zn at 2.64 and 2.80 Å, 4 Ga (2 at 2.75 and 2 at 2.95 Å) and 4 Al at 2.76 Å", "Ga2": "2 Zn at 2.61 and 2.62 Å, 4 Ga (1 at 2.66, 1 at 2.75 and 2 at 2.97 Å) and 2 Al at 2.66 and 2.69 Å", "Ga3": "4 Ga (1 at 2.66, 1 at 2.88 and 2 at 2.94 Å), 2 Al at 2.68 and 2.69 Å and 4 Zn (2 at 2.68 to 2.70 and 2 at 3.14 to 3.28 Å)", "Al": "6 Ga at 2.66 to 2.76 Å, 2 Zn at 2.72 and 2.81 Å and 1 Al at 2.94 Å"}, "shortest_distances_of_other_pairs_Å": {"Zn–Zn": 3.44}, "lowest_mixture_of_other_formulas": [{"formula": "Ga", "share_of_atoms": 0.556}, {"formula": "Al", "share_of_atoms": 0.222}, {"formula": "Zn", "share_of_atoms": 0.222}], "energy_above_that_mixture_meV_per_atom": 99}, "notes_on_the_results": {"notes": ["DFT reaches this structure both by itself and after a learned potential has taken the relaxation's first steps. No distortion of lower symmetry was looked for, except any that an order of spins or orbitals brings, so the crystal may be unstable against one.", "The crystal's relaxation moved far from the starting structure.", "No moments survive from a start with parallel spins."]}, "run_times": {"relaxation_and_ground_state": ["The learned potential PET-MAD, first guess at the structure, which DFT may not use (18 atoms): 17 s on 4 vCPUs (AMD EPYC).", "r²SCAN single point, 3 runs (18 atoms): from 21 s (120 k-points, light settings) to 49 s (32 k-points, spin-polarised) on 4 vCPUs (Intel Xeon), summing to 94 s.", "r²SCAN single point, 2 runs (18 atoms): 21 s (300 k-points) and 21 s (120 k-points, spin-polarised, light settings) on 16 vCPUs (Intel Xeon).", "r²SCAN relaxation, 4 runs (18 atoms): from 4 s (48 k-points, 3 steps) to 68 s (72 k-points, 14 steps) on 16 vCPUs, summing to 2.6 min.", "r²SCAN single point with band energies (18 atoms, 135 k-points, bands at 153 k-points): 44 s on 16 vCPUs (Intel Xeon).", "Together these used 72 vCPU-minutes."]}}